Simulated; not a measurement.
{"material": "NbRh on diamond(001)", "family": "contacts to diamond", "design": {"semiconductor": "diamond", "face": "(001)", "contact": "NbRh", "termination": null}, "name": "NbRh on diamond(001)", "semiconductor": "diamond", "semiconductor_face": "(001)", "contact": "NbRh", "contact_structure": "relaxed from COD 2310202", "contact_space_group": "P4/mmm", "spin": "none, so any magnetic order is left out", "terminating_element": null, "segregated_element": null, "method": "Periodic cells of alternating semiconductor and contact, each with two interfaces and its own orientation of the contact, which takes the strain. The learned potential PET-MAD chose each cell's endings and arrangement. Our DFT code then relaxed all but the semiconductor's middle in r²SCAN (PAW, 480 eV). A barrier joins r²SCAN's Fermi level to the bulk's HSE06 band edges through the electrostatic potential in that middle, with spin–orbit coupling in the valence edge. It and the interface energy are means of the cell's two interfaces. The interface energy is against the bulk semiconductor and the strained contact, whose strain energy is the learned potential's, at the chemical potentials given, which are in the middle of any range that is left free, and against the pure element for any added atoms. That with no reservoir has each cell at the potentials that favour it least, of those that the two crystals allow. A relaxation has settled once its forces are under 0.12 eV/Å and the next step promises under 0.03 eV, or once they are under 0.35 eV/Å and two steps have gained under 0.03 eV.", "check_against_measurements": {"summary": "This method failed its comparison with measurements on such contacts. Against published hole barriers of 38 contacts on bare or terminated diamond, it was 0.62 eV off (root mean square), and 0.31 eV too high on average. The difference between two contacts or terminations was 0.66 eV off, which ties with the 0.67 eV of predicting none. Compounds and interface energies are unchecked. That comparison came before terminated faces were made to keep their order, and a rerun of most of those cases was no better. The calculated gap is 5.30 eV, against a measured 5.47 (as quoted by Baumann and Nemanich, Journal of Applied Physics 83, 2072, 1998). So these values are this method's, and aren't known to be a real contact's.", "properties": {}}, "notes": ["every interface is clean and at 0 K; the search lets the outer 3 to 4 Å of each crystal mix, which for a reactive metal can take up most or all of the contact, as that may be only 11 Å thick", "the search is short and can miss the lowest arrangement, and the barriers have no image lowering or band bending", "the k-mesh is shifted to leave out the zone's centre, so states at a band's very edge aren't sampled; a negative barrier means that the Fermi level lies in the band, and its size is rough", "VASP supplied the band edges' small steps from the k-mesh to the true extrema, and the spin–orbit shift"], "electron_barrier_eV": 4.07, "hole_barrier_eV": 1.23, "hse06_band_gap_eV": 5.3, "interface_energy_J_per_m2": 3.84, "interface_energy_with_no_reservoir_J_per_m2": 4.07, "values_are": "means over the cells", "cells_without_a_result": 0, "barrier_standard_error_eV": 0.22, "barrier_standard_error_is": "from these cells' scatter", "chemical_potentials_against_the_elements_eV": {"C": 0.0, "Nb": -0.45, "Rh": -0.45}, "cells": [{"contact_face": "(001)", "contact_strains_percent": [-1.2, -1.2], "area_angstrom2": 31.7, "formula": "C108Nb16Rh12", "electron_barrier_eV": 3.85, "hole_barrier_eV": 1.45, "interface_energy_J_per_m2": 3.82, "rough_electron_barriers_at_the_semiconductors_upper_and_lower_faces_from_the_field_in_its_middle_eV": [3.93, 3.78], "k_mesh": [6, 6, 1], "largest_force_eV_per_angstrom": 0.249, "relaxation_settled": true, "thickest_mixed_layer_angstrom": 0.0, "contact_atoms": 28, "contact_atoms_over_3.6_angstrom_from_the_semiconductors": 13, "structure_from_the_learned_potential": {"lattice_angstrom": [[2.518, 5.035, 0.0], [-5.035, 2.518, 0.0], [-0.578, 1.928, 33.404]], "species": ["Rh", "Rh", "Rh", "Rh", "Nb", "Nb", "Nb", "Nb", "C", "C", "C", "C", "C", "C", "C", "C", "C", "C", "C", "C", "C", "C", "C", "C", "C", "C", "C", "C", "C", "C", "C", "C", "C", "C", "C", "C", "C", "C", "C", "C", "C", "C", "C", "C", "C", "C", "C", "C", "C", "C", "C", "C", "C", "C", "C", "C", "C", "C", "C", "C", "C", "C", "C", "C", "C", "C", "C", "C", "C", "C", "C", "C", "C", "C", "C", "C", "C", "C", "C", "C", "C", "C", "C", "C", "C", "C", "C", "C", "C", "C", "C", "C", "C", "C", "C", "C", "C", "C", "C", "C", "C", "C", "C", "C", "C", "C", "C", "C", "C", "C", "C", "C", "C", "C", "C", "C", "Nb", "Nb", "Nb", "Nb", "Rh", "Rh", "Rh", "Rh", "Nb", "Nb", "Nb", "Nb", "Rh", "Rh", "Rh", "Rh", "Nb", "Nb", "Nb", "Nb"], "cartesian_positions_angstrom": [[-2.53, 3.775, -13.346], [-1.272, 6.288, -13.269], [1.246, 5.032, -13.179], [-0.015, 2.517, -13.176], [-4.077, 3.178, -11.4], [-0.985, 4.366, -11.396], [-1.776, 1.575, -11.049], [-3.286, 5.969, -11.048], [-1.271, 6.291, -10.28], [-2.528, 3.774, -9.845], [0.001, 3.324, -9.644], [-0.025, 1.71, -9.649], [-1.306, 3.749, -8.929], [-3.75, 3.805, -8.932], [-1.264, 6.289, -8.887], [-1.226, 1.312, -8.869], [1.203, 3.717, -8.871], [1.254, 5.032, -8.071], [-3.805, 2.522, -8.052], [-1.243, 5.028, -8.046], [-1.32, 2.509, -7.964], [-3.721, 5.041, -7.97], [2.5, 5.031, -7.138], [0.007, 5.039, -7.136], [-2.501, 5.026, -7.109], [-2.545, 2.519, -7.101], [0.001, 2.512, -7.102], [-2.507, 6.293, -6.238], [-0.009, 6.287, -6.229], [-0.01, 1.251, -6.23], [0.006, 3.777, -6.23], [-2.523, 3.777, -6.218], [1.263, 3.774, -5.339], [-1.264, 1.258, -5.335], [-1.26, 6.292, -5.332], [-1.26, 3.773, -5.338], [-3.784, 3.777, -5.337], [1.259, 5.033, -4.45], [-1.255, 2.52, -4.448], [-3.779, 2.52, -4.447], [-1.258, 5.03, -4.448], [1.256, 2.513, -4.448], [0.0, 5.036, -3.561], [-2.518, 2.518, -3.561], [-2.518, 5.036, -3.561], [0.0, 0.0, -3.561], [0.0, 2.518, -3.561], [0.0, 6.294, -2.67], [-2.518, 3.777, -2.67], [-2.518, 6.294, -2.67], [0.0, 1.259, -2.67], [0.0, 3.777, -2.67], [1.259, 3.777, -1.78], [-1.259, 1.259, -1.78], [-1.259, 3.777, -1.78], [-1.259, 6.294, -1.78], [-3.777, 3.777, -1.78], [1.259, 5.036, -0.89], [-1.259, 2.518, -0.89], [-1.259, 5.036, -0.89], [-3.777, 2.518, -0.89], [1.259, 2.518, -0.89], [-2.518, 5.036, 0.0], [0.0, 0.0, 0.0], [0.0, 2.518, 0.0], [0.0, 5.036, 0.0], [-2.518, 2.518, 0.0], [-2.518, 6.294, 0.89], [0.0, 1.259, 0.89], [0.0, 3.777, 0.89], [-2.518, 1.259, 0.89], [-2.518, 3.777, 0.89], [-1.259, 3.777, 1.78], [-1.259, 6.294, 1.78], [-3.777, 3.777, 1.78], [1.259, 3.777, 1.78], [-1.259, 1.259, 1.78], [-1.259, 5.036, 2.67], [-3.777, 2.518, 2.67], [1.259, 2.518, 2.67], [1.259, 5.036, 2.67], [-1.259, 2.518, 2.67], [0.0, 2.518, 3.561], [0.0, 5.036, 3.561], [-2.518, 2.518, 3.561], [-2.518, 5.036, 3.561], [0.0, 0.0, 3.561], [-0.002, 1.257, 4.447], [-2.517, 6.295, 4.445], [-2.515, 1.263, 4.45], [-0.007, 3.772, 4.445], [-2.511, 3.778, 4.449], [1.256, 3.774, 5.326], [-1.254, 1.264, 5.338], [-1.261, 6.286, 5.335], [-3.775, 3.772, 5.334], [-1.259, 3.773, 5.345], [1.263, 5.032, 6.207], [1.257, 2.516, 6.226], [-3.77, 2.513, 6.221], [-1.252, 2.52, 6.242], [-1.264, 5.031, 6.23], [0.002, 5.045, 7.091], [-2.509, 7.532, 7.092], [-2.512, 2.503, 7.128], [0.008, 2.514, 7.131], [-2.53, 5.041, 7.128], [-2.479, 1.242, 7.978], [-2.554, 6.301, 7.986], [0.0, 1.225, 8.027], [-0.007, 3.801, 8.035], [-2.526, 3.772, 8.04], [-1.296, 1.13, 8.851], [1.305, 3.91, 8.859], [-1.238, 3.955, 8.885], [-3.824, 3.615, 8.896], [-1.227, 6.236, 9.804], [0.042, 2.627, 10.302], [-2.533, 3.763, 10.558], [1.336, 5.096, 10.74], [-0.59, 4.485, 12.328], [-1.884, 1.973, 12.371], [-3.075, 5.654, 12.348], [-4.367, 3.156, 12.39], [-1.224, 6.321, 14.356], [1.299, 5.076, 14.339], [-2.481, 3.812, 14.36], [0.042, 2.568, 14.277], [-4.37, 3.194, 16.28], [-1.837, 1.928, 16.272], [-3.116, 5.703, 16.289], [-0.583, 4.437, 16.28], [-1.208, 6.323, 18.21], [1.29, 5.092, 18.229], [-2.476, 3.794, 18.227], [0.022, 2.564, 18.226]]}, "structure_relaxed_in_r2scan": {"lattice_angstrom": [[2.518, 5.035, 0.0], [-5.035, 2.518, 0.0], [-0.557, 1.891, 33.364]], "species": ["Rh", "Rh", "Rh", "Rh", "Nb", "Nb", "Nb", "Nb", "C", "C", "C", "C", "C", "C", "C", "C", "C", "C", "C", "C", "C", "C", "C", "C", "C", "C", "C", "C", "C", "C", "C", "C", "C", "C", "C", "C", "C", "C", "C", "C", "C", "C", "C", "C", "C", "C", "C", "C", "C", "C", "C", "C", "C", "C", "C", "C", "C", "C", "C", "C", "C", "C", "C", "C", "C", "C", "C", "C", "C", "C", "C", "C", "C", "C", "C", "C", "C", "C", "C", "C", "C", "C", "C", "C", "C", "C", "C", "C", "C", "C", "C", "C", "C", "C", "C", "C", "C", "C", "C", "C", "C", "C", "C", "C", "C", "C", "C", "C", "C", "C", "C", "C", "C", "C", "C", "C", "Nb", "Nb", "Nb", "Nb", "Rh", "Rh", "Rh", "Rh", "Nb", "Nb", "Nb", "Nb", "Rh", "Rh", "Rh", "Rh", "Nb", "Nb", "Nb", "Nb"], "cartesian_positions_angstrom": [[-2.523, 3.78, -13.351], [-1.265, 6.302, -13.238], [1.25, 5.039, -13.249], [-0.01, 2.522, -13.154], [-4.082, 3.242, -11.445], [-0.973, 4.316, -11.439], [-1.813, 1.519, -11.071], [-3.24, 6.039, -11.073], [-1.268, 6.298, -10.285], [-2.527, 3.779, -9.841], [0.022, 3.33, -9.662], [-0.037, 1.713, -9.662], [-1.292, 3.753, -8.926], [-3.76, 3.808, -8.924], [-1.266, 6.296, -8.886], [-1.229, 1.32, -8.864], [1.214, 3.725, -8.864], [1.255, 5.04, -8.065], [-3.8, 2.522, -8.053], [-1.242, 5.037, -8.053], [-1.314, 2.524, -7.969], [-3.726, 5.038, -7.971], [2.503, 5.033, -7.139], [0.007, 5.044, -7.14], [-2.5, 5.032, -7.107], [-2.542, 2.528, -7.106], [-0.002, 2.518, -7.102], [-2.511, 6.298, -6.234], [-0.012, 6.295, -6.235], [-0.01, 1.256, -6.233], [0.002, 3.783, -6.236], [-2.522, 3.781, -6.22], [1.258, 3.779, -5.343], [-1.266, 1.256, -5.342], [-1.261, 6.299, -5.339], [-1.259, 3.778, -5.338], [-3.784, 3.778, -5.338], [1.259, 5.035, -4.452], [-1.257, 2.518, -4.453], [-3.776, 2.521, -4.448], [-1.26, 5.038, -4.45], [1.258, 2.518, -4.451], [0.0, 5.036, -3.561], [-2.518, 2.518, -3.561], [-2.518, 5.036, -3.561], [0.0, 0.0, -3.561], [0.0, 2.518, -3.561], [0.0, 6.294, -2.67], [-2.518, 3.777, -2.67], [-2.518, 6.294, -2.67], [0.0, 1.259, -2.67], [0.0, 3.777, -2.67], [1.259, 3.777, -1.78], [-1.259, 1.259, -1.78], [-1.259, 3.777, -1.78], [-1.259, 6.294, -1.78], [-3.777, 3.777, -1.78], [1.259, 5.036, -0.89], [-1.259, 2.518, -0.89], [-1.259, 5.036, -0.89], [-3.777, 2.518, -0.89], [1.259, 2.518, -0.89], [-2.518, 5.036, 0.0], [0.0, 0.0, 0.0], [0.0, 2.518, 0.0], [0.0, 5.036, 0.0], [-2.518, 2.518, 0.0], [-2.518, 6.294, 0.89], [0.0, 1.259, 0.89], [0.0, 3.777, 0.89], [-2.518, 1.259, 0.89], [-2.518, 3.777, 0.89], [-1.259, 3.777, 1.78], [-1.259, 6.294, 1.78], [-3.777, 3.777, 1.78], [1.259, 3.777, 1.78], [-1.259, 1.259, 1.78], [-1.259, 5.036, 2.67], [-3.777, 2.518, 2.67], [1.259, 2.518, 2.67], [1.259, 5.036, 2.67], [-1.259, 2.518, 2.67], [0.0, 2.518, 3.561], [0.0, 5.036, 3.561], [-2.518, 2.518, 3.561], [-2.518, 5.036, 3.561], [0.0, 0.0, 3.561], [0.001, 1.26, 4.452], [-2.519, 6.293, 4.448], [-2.518, 1.259, 4.453], [-0.002, 3.778, 4.449], [-2.519, 3.777, 4.451], [1.258, 3.77, 5.334], [-1.257, 1.255, 5.339], [-1.262, 6.291, 5.342], [-3.776, 3.774, 5.345], [-1.261, 3.775, 5.342], [1.254, 5.024, 6.219], [1.257, 2.516, 6.236], [-3.774, 2.515, 6.237], [-1.258, 2.516, 6.232], [-1.269, 5.035, 6.236], [-0.005, 5.05, 7.098], [-2.515, 7.533, 7.111], [-2.509, 2.507, 7.128], [-0.004, 2.517, 7.123], [-2.532, 5.047, 7.141], [-2.474, 1.248, 7.978], [-2.562, 6.304, 8.026], [0.008, 1.232, 8.029], [-0.028, 3.788, 8.025], [-2.524, 3.776, 8.033], [-1.302, 1.115, 8.858], [1.267, 3.911, 8.84], [-1.252, 3.931, 8.88], [-3.794, 3.658, 8.897], [-1.089, 6.254, 9.861], [0.003, 2.585, 10.255], [-2.514, 3.834, 10.604], [1.379, 5.037, 10.726], [-0.55, 4.458, 12.282], [-1.856, 1.957, 12.243], [-3.05, 5.658, 12.272], [-4.322, 3.149, 12.323], [-1.186, 6.307, 14.308], [1.321, 5.037, 14.326], [-2.447, 3.802, 14.308], [0.055, 2.533, 14.24], [-4.34, 3.157, 16.259], [-1.826, 1.901, 16.224], [-3.091, 5.677, 16.254], [-0.572, 4.419, 16.261], [-1.16, 6.33, 18.119], [1.31, 5.039, 18.193], [-2.443, 3.792, 18.187], [0.023, 2.496, 18.107]]}}, {"contact_face": "(110)", "contact_strains_percent": [3.4, -1.2], "area_angstrom2": 31.7, "formula": "C100Nb14Rh14", "electron_barrier_eV": 4.28, "hole_barrier_eV": 1.02, "interface_energy_J_per_m2": 3.86, "k_mesh": [6, 6, 1], "largest_force_eV_per_angstrom": 0.182, "relaxation_settled": true, "thickest_mixed_layer_angstrom": 0.0, "contact_atoms": 28, "contact_atoms_over_3.6_angstrom_from_the_semiconductors": 20, "structure_from_the_learned_potential": {"lattice_angstrom": [[2.518, 5.035, 0.0], [-5.035, 2.518, 0.0], [-0.01, -1.258, 32.391]], "species": ["Nb", "Nb", "Rh", "Rh", "Nb", "Rh", "Rh", "Nb", "C", "C", "C", "C", "C", "C", "C", "C", "C", "C", "C", "C", "C", "C", "C", "C", "C", "C", "C", "C", "C", "C", "C", "C", "C", "C", "C", "C", "C", "C", "C", "C", "C", "C", "C", "C", "C", "C", "C", "C", "C", "C", "C", "C", "C", "C", "C", "C", "C", "C", "C", "C", "C", "C", "C", "C", "C", "C", "C", "C", "C", "C", "C", "C", "C", "C", "C", "C", "C", "C", "C", "C", "C", "C", "C", "C", "C", "C", "C", "C", "C", "C", "C", "C", "C", "C", "C", "C", "C", "C", "C", "C", "C", "C", "C", "C", "C", "C", "C", "C", "Nb", "Rh", "Rh", "Nb", "Rh", "Rh", "Nb", "Nb", "Nb", "Nb", "Rh", "Rh", "Nb", "Nb", "Rh", "Rh", "Nb", "Nb", "Rh", "Rh"], "cartesian_positions_angstrom": [[-3.746, 2.484, -11.852], [0.021, 3.789, -11.76], [-1.216, 1.255, -11.68], [-2.501, 5.018, -11.662], [-4.313, 3.909, -9.664], [1.47, 4.115, -9.664], [-1.424, 3.425, -9.661], [-0.633, 6.146, -9.638], [-3.771, 2.509, -8.008], [-3.759, 5.037, -7.998], [-1.27, 5.018, -8.0], [-1.256, 2.129, -7.961], [1.262, 5.4, -7.966], [-2.513, 5.034, -7.169], [-2.525, 2.463, -7.134], [0.018, 2.478, -7.137], [-0.013, 5.064, -7.138], [0.016, 0.04, -7.137], [0.007, 3.77, -6.26], [-2.506, 3.76, -6.255], [-2.533, 6.3, -6.249], [-0.044, 6.288, -6.188], [0.046, 1.253, -6.192], [-1.255, 3.774, -5.363], [1.258, 3.778, -5.356], [-1.258, 1.26, -5.339], [-1.284, 6.292, -5.328], [-3.752, 3.767, -5.324], [1.255, 5.039, -4.454], [-3.767, 5.039, -4.454], [-1.256, 2.516, -4.456], [-1.268, 5.027, -4.451], [-3.776, 2.509, -4.437], [0.0, 5.036, -3.561], [-2.518, 2.518, -3.561], [-2.518, 5.036, -3.561], [0.0, 0.0, -3.561], [0.0, 2.518, -3.561], [0.0, 6.294, -2.67], [-2.518, 3.777, -2.67], [-2.518, 6.294, -2.67], [0.0, 1.259, -2.67], [0.0, 3.777, -2.67], [1.259, 3.777, -1.78], [-1.259, 1.259, -1.78], [-1.259, 3.777, -1.78], [-1.259, 6.294, -1.78], [-3.777, 3.777, -1.78], [1.259, 5.036, -0.89], [-1.259, 2.518, -0.89], [-1.259, 5.036, -0.89], [-3.777, 2.518, -0.89], [1.259, 2.518, -0.89], [-2.518, 5.036, 0.0], [0.0, 0.0, 0.0], [0.0, 2.518, 0.0], [0.0, 5.036, 0.0], [-2.518, 2.518, 0.0], [-2.518, 6.294, 0.89], [0.0, 1.259, 0.89], [0.0, 3.777, 0.89], [-2.518, 1.259, 0.89], [-2.518, 3.777, 0.89], [-1.259, 3.777, 1.78], [-1.259, 6.294, 1.78], [-3.777, 3.777, 1.78], [1.259, 3.777, 1.78], [-1.259, 1.259, 1.78], [-1.259, 5.036, 2.67], [-3.777, 2.518, 2.67], [1.259, 2.518, 2.67], [1.259, 5.036, 2.67], [-1.259, 2.518, 2.67], [0.0, 2.518, 3.561], [0.0, 5.036, 3.561], [-2.518, 2.518, 3.561], [-2.518, 5.036, 3.561], [0.0, 0.0, 3.561], [-2.522, 6.295, 4.444], [-2.516, 3.777, 4.439], [0.005, 1.26, 4.446], [0.002, 6.291, 4.443], [-0.001, 3.777, 4.454], [-1.26, 6.299, 5.318], [-1.255, 1.256, 5.33], [-1.269, 3.778, 5.335], [1.258, 3.779, 5.338], [-3.766, 3.778, 5.327], [-1.279, 5.045, 6.207], [-3.758, 2.518, 6.212], [1.262, 5.037, 6.216], [-1.254, 2.516, 6.242], [1.263, 2.515, 6.238], [-0.04, 5.036, 7.062], [-4.998, 2.527, 7.072], [-2.526, 5.054, 7.124], [-2.505, 2.511, 7.12], [0.008, 2.518, 7.143], [-0.013, 6.256, 8.006], [-2.508, 6.344, 8.012], [-0.016, 3.814, 8.015], [0.023, 1.228, 8.026], [-2.514, 3.78, 8.04], [-1.259, 0.884, 8.838], [1.257, 4.157, 8.843], [-1.27, 3.763, 8.876], [-3.754, 3.79, 8.878], [-1.26, 6.295, 8.883], [-0.647, 4.897, 10.518], [-1.431, 2.172, 10.542], [-3.576, 5.385, 10.545], [-4.32, 2.656, 10.538], [-2.506, 3.767, 12.54], [1.287, 5.034, 12.561], [0.016, 2.523, 12.64], [-1.239, 6.27, 12.735], [-4.35, 3.07, 14.659], [-0.639, 4.462, 14.67], [-3.208, 5.637, 14.616], [-1.787, 1.896, 14.614], [-1.238, 6.281, 16.633], [0.02, 2.506, 16.634], [-2.505, 3.763, 16.637], [1.285, 5.026, 16.636], [-0.639, 4.46, 18.598], [-4.353, 3.066, 18.613], [-1.786, 1.896, 18.657], [-3.211, 5.632, 18.657]]}, "structure_relaxed_in_r2scan": {"lattice_angstrom": [[2.518, 5.035, 0.0], [-5.035, 2.518, 0.0], [0.004, -1.256, 32.546]], "species": ["Nb", "Nb", "Rh", "Rh", "Nb", "Rh", "Rh", "Nb", "C", "C", "C", "C", "C", "C", "C", "C", "C", "C", "C", "C", "C", "C", "C", "C", "C", "C", "C", "C", "C", "C", "C", "C", "C", "C", "C", "C", "C", "C", "C", "C", "C", "C", "C", "C", "C", "C", "C", "C", "C", "C", "C", "C", "C", "C", "C", "C", "C", "C", "C", "C", "C", "C", "C", "C", "C", "C", "C", "C", "C", "C", "C", "C", "C", "C", "C", "C", "C", "C", "C", "C", "C", "C", "C", "C", "C", "C", "C", "C", "C", "C", "C", "C", "C", "C", "C", "C", "C", "C", "C", "C", "C", "C", "C", "C", "C", "C", "C", "C", "Nb", "Rh", "Rh", "Nb", "Rh", "Rh", "Nb", "Nb", "Nb", "Nb", "Rh", "Rh", "Nb", "Nb", "Rh", "Rh", "Nb", "Nb", "Rh", "Rh"], "cartesian_positions_angstrom": [[-3.778, 2.48, -11.858], [0.004, 3.81, -11.693], [-1.244, 1.271, -11.741], [-2.528, 5.023, -11.679], [-4.344, 3.931, -9.684], [1.486, 4.154, -9.678], [-1.472, 3.412, -9.674], [-0.643, 6.148, -9.656], [-3.78, 2.521, -7.984], [-3.769, 5.025, -7.998], [-1.27, 5.04, -8.0], [-1.257, 2.125, -7.971], [1.252, 5.429, -7.969], [-2.519, 5.035, -7.166], [-2.527, 2.47, -7.13], [0.014, 2.478, -7.14], [-0.018, 5.073, -7.138], [0.006, 0.05, -7.13], [0.001, 3.775, -6.27], [-2.505, 3.764, -6.247], [-2.535, 6.308, -6.248], [-0.041, 6.291, -6.19], [0.039, 1.263, -6.188], [-1.255, 3.776, -5.364], [1.254, 3.778, -5.36], [-1.26, 1.263, -5.333], [-1.281, 6.297, -5.33], [-3.757, 3.772, -5.328], [1.256, 5.038, -4.453], [-3.771, 5.039, -4.452], [-1.256, 2.522, -4.452], [-1.265, 5.029, -4.453], [-3.777, 2.516, -4.44], [0.0, 5.036, -3.561], [-2.518, 2.518, -3.561], [-2.518, 5.036, -3.561], [0.0, 0.0, -3.561], [0.0, 2.518, -3.561], [0.0, 6.294, -2.67], [-2.518, 3.777, -2.67], [-2.518, 6.294, -2.67], [0.0, 1.259, -2.67], [0.0, 3.777, -2.67], [1.259, 3.777, -1.78], [-1.259, 1.259, -1.78], [-1.259, 3.777, -1.78], [-1.259, 6.294, -1.78], [-3.777, 3.777, -1.78], [1.259, 5.036, -0.89], [-1.259, 2.518, -0.89], [-1.259, 5.036, -0.89], [-3.777, 2.518, -0.89], [1.259, 2.518, -0.89], [-2.518, 5.036, 0.0], [0.0, 0.0, 0.0], [0.0, 2.518, 0.0], [0.0, 5.036, 0.0], [-2.518, 2.518, 0.0], [-2.518, 6.294, 0.89], [0.0, 1.259, 0.89], [0.0, 3.777, 0.89], [-2.518, 1.259, 0.89], [-2.518, 3.777, 0.89], [-1.259, 3.777, 1.78], [-1.259, 6.294, 1.78], [-3.777, 3.777, 1.78], [1.259, 3.777, 1.78], [-1.259, 1.259, 1.78], [-1.259, 5.036, 2.67], [-3.777, 2.518, 2.67], [1.259, 2.518, 2.67], [1.259, 5.036, 2.67], [-1.259, 2.518, 2.67], [0.0, 2.518, 3.561], [0.0, 5.036, 3.561], [-2.518, 2.518, 3.561], [-2.518, 5.036, 3.561], [0.0, 0.0, 3.561], [-2.523, 6.294, 4.449], [-2.517, 3.776, 4.453], [0.004, 1.26, 4.452], [0.003, 6.294, 4.45], [-0.003, 3.775, 4.453], [-1.261, 6.296, 5.327], [-1.253, 1.261, 5.343], [-1.264, 3.778, 5.346], [1.253, 3.776, 5.345], [-3.77, 3.774, 5.345], [-1.28, 5.046, 6.222], [-3.756, 2.509, 6.223], [1.258, 5.036, 6.224], [-1.253, 2.521, 6.249], [1.253, 2.514, 6.249], [-0.039, 5.032, 7.081], [-4.998, 2.526, 7.081], [-2.536, 5.049, 7.137], [-2.499, 2.507, 7.136], [0.001, 2.517, 7.157], [-0.01, 6.248, 8.018], [-2.51, 6.345, 8.018], [-0.016, 3.812, 8.026], [0.016, 1.225, 8.029], [-2.517, 3.777, 8.055], [-1.255, 0.867, 8.855], [1.253, 4.172, 8.856], [-1.267, 3.781, 8.888], [-3.767, 3.768, 8.886], [-1.261, 6.3, 8.872], [-0.641, 4.892, 10.542], [-1.469, 2.156, 10.558], [-3.547, 5.415, 10.564], [-4.344, 2.676, 10.572], [-2.525, 3.766, 12.565], [1.276, 5.05, 12.627], [0.006, 2.554, 12.577], [-1.258, 6.26, 12.744], [-4.312, 3.071, 14.672], [-0.695, 4.47, 14.71], [-3.246, 5.656, 14.678], [-1.776, 1.896, 14.671], [-1.252, 6.294, 16.713], [0.009, 2.487, 16.718], [-2.516, 3.775, 16.716], [1.267, 5.039, 16.717], [-0.697, 4.474, 18.721], [-4.31, 3.068, 18.759], [-1.774, 1.896, 18.762], [-3.247, 5.655, 18.755]]}}], "notes_on_the_results": {"notes": ["the search could add or remove atoms at the chemical potentials given, as if from a reservoir, and the interface energy includes what that gained; had the two crystals been their only source, with pure elements left over, the same cells would give 4.07 J/m², or less if those elements reacted in turn"]}, "run_times": ["structure search with the learned potential PET-MAD, 2 runs (128 to 136 atoms): 698 to 793 s each on 16 vCPUs (AMD EPYC).", "r²SCAN relaxation in our DFT code, 2 runs (128 to 136 atoms): 187 to 231 s each on 16 vCPUs (AMD EPYC, Intel Xeon).", "r²SCAN single point in our DFT code (136 atoms): 309 s on 16 vCPUs (AMD EPYC).", "r²SCAN single point in our DFT code (128 atoms): 88 s on 16 vCPUs (AMD EPYC)."]}